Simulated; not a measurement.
{"formula": "Sr2Pt2Zn", "space_group": "Immm", "property": "optical response and colour of a metal", "method": {"name": "r²SCAN", "program": "dft", "known_error": "In our tests on 21 metals, its reflectance near 633 nm missed the measured one by 4 percentage points in the median, but by 19 to 28 in copper, TiN and AuAl₂, and in an earlier test by 38 in VN."}, "notes": ["The spectrum is that of independent particles, without local fields or spin–orbit coupling. The free electrons' damping isn't calculated, but taken as 0.1 eV. The transitions between bands are smeared by 0.1 eV, and their lifetimes, which would smooth peaks and dips, are left out.", "A reflectance is a flat surface's at normal incidence, and the colour is that of its mirror reflection in daylight. They and ε are means over polarisations. The film is free-standing and has that mean ε, and the sunlight is AM1.5G. The sphere is far smaller than the wavelength, and a value for a range is a mean over photon energy. The dip is the lowest clear local minimum from 390 to 750 nm, and its place is only rough.", "The lowest plasmon is taken as the first energy at which ε₁ rises through zero with an ε₂ under 2, or under 5 if that zero is sharp. The strongest peak of energy loss can lie far higher."], "values": {"unscreened_plasma_energy_of_free_electrons_eV": 4.76, "least_unscreened_plasma_energy_over_polarisations_eV": 3.7, "polarisation_of_plasmon_and_onset": "along a", "lowest_plasmon_eV": 7.31, "interband_onset_eV": null, "reflectance_percent": {"450 nm": 41, "550 nm": 42, "633 nm": 41, "650 nm": 44}, "permittivity_at_633_nm": {"ε1": -0.78, "ε2": 8.8}, "dip_in_reflectance": {"wavelength_nm": 600, "reflectance_percent": 38}, "interband_ε2": {"0.5 eV": 18, "0.75 eV": 21, "1 eV": 22, "1.25 eV": 16, "1.5 eV": 13, "2 eV": 8.6, "3 eV": 8.5, "5 eV": 5.2}, "plasmonic_quality_−ε1/ε2_at_633_nm": 0.09, "colour_CIELAB": {"L*": 70, "a*": -3, "b*": 0, "C*": 3}, "sunlight_absorbed_by_an_opaque_piece_percent": 47, "daylight_through_a_10_nm_film_percent": 40, "width_of_hyperbolic_range_eV": 0.0, "absorption_of_a_small_sphere_in_water_um2_per_um3": {"400 to 700 nm": 22, "700 to 1350 nm": 9.7}, "mean_interband_ε2_from_800_to_2500_nm": 18}, "structure": {"cell": {"a": 4.355, "b": 5.769, "c": 9.314}, "sites": [["Sr", "4i", 0, 0, 0.3053], ["Pt", "4g", 0, 0.2511, 0], ["Zn", "2b", 0, 0.5, 0.5]], "relaxed_in": "r²SCAN", "starting_structure": "a calculated one from the Alexandria database"}, "ground_state": {"method": "r²SCAN", "program": "dft", "energy_above_hull_meV_per_atom": 0, "magnetic_order": "none"}, "notes_on_the_results": {"notes": ["The free electrons' plasma energy is 4.76 eV (5.6 along a, 4.8 along b and 3.7 along c). The plasmon is given for light polarised along a, where the crystal conducts best. That polarisation's ε₁ first rises through zero at 3.42 eV, but with an ε₂ of 6.4 that is too damped to count as a plasmon. The lowest zero that is sharp, or has little loss, is the plasmon at 7.31 eV. By axis, the lowest plasmons are: 7.31 eV (a zero at 3.42 eV is too damped) along a, none under 8 eV (a zero at 2.02 eV is too damped) along b and none under 8 eV (a zero at 1.72 eV is too damped) along c.", "Up to 8 eV, the mean ε₂ of the transitions between bands has a local peak of 23 at 0.9 eV. For light polarised along a, the ε₂ of the transitions between bands is already over 1 at 0.3 eV, the lowest energy that is looked at, so no onset is given. A clear window, in which it stays under 1 just above the plasmon, is looked for only where the plasmon lies under 5 eV.", "At 633 nm, by axis, ε is −3.8 + 8.1i along a, −0.76 + 13i along b and 2.2 + 4.8i along c. Depending on the polarisation, it reflects 51% along a, 48% along b and 24% along c, a contrast of 28 points by the unrounded values.", "Between 0.5 and 5 eV, a small sphere of it in water absorbs with its most prominent peak at 1.96 eV, where its cross-section for each volume is 20 μm² per μm³ and ε is −3.8 + 8.1i for the polarisation that absorbs most. By 5 eV that cross-section has risen further, to 102. The sphere's plasmon needs ε₁ near −3.5 and a small ε₂.", "From 1.73 eV to 5.10 eV, ε₁ is negative for one polarisation and positive for another, and that is the widest of several such stretches. But to count as hyperbolic it has to be larger in size than ε₂ in both, and no such range is 0.05 eV wide. Within that stretch it comes nearest at 4.28 eV, where ε is −2.5 + 7.4i along a, −3.6 + 4.3i along b and 8.7 + 7.6i along c."]}, "run_times": {"this_property": ["r²SCAN single point with independent-particle optics (5 atoms, 576 k-points, 54 empty bands): 22 min on 4 vCPUs (AMD EPYC)."]}}